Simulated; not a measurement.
{"formula": "Mg3TiO2(BO3)2", "space_group": "Pmc2_1", "property": "effective masses", "method": {"name": "r²SCAN without spin–orbit coupling or phonons, as the bare bands' conductivity masses, averaged over each edge's carriers at 300 K", "program": "The DFT code and BoltzTraP2 26.3.1"}, "notes": ["A carrier's mass is the harmonic mean over directions.", "The distance to the next band is the least at one k-point, among the states within 0.1 eV of the edge.", "Values are capped at 50 mₑ. A heavier mass is only rough, and the interpolation's noise can make it far too light.", "Coordinates of k are in the reciprocal axes of the conventional cell.", "The remaining notes are on the crystal's structure and ground state.", "The gap in r²SCAN is typically 20 to 30% too narrow, by our tests."], "caution": "Some of these results are doubtful; see the notes after them.", "structure": {"cell": {"a": 3.091, "b": 9.391, "c": 9.288}, "sites": [["Mg", "2a", 0, 0.0697, 0], ["Mg", "2a", 0, 0.3205, 0.4737], ["Mg", "2b", 0.5, 0.4355, 0.2045], ["Ti", "2b", 0.5, 0.184, 0.7091], ["B", "2a", 0, 0.3808, 0.9302], ["B", "2b", 0.5, 0.121, 0.2728], ["O", "2a", 0, 0.1299, 0.6026], ["O", "2a", 0, 0.2464, 0.8582], ["O", "2a", 0, 0.3833, 0.0746], ["O", "2a", 0, 0.4971, 0.3496], ["O", "2b", 0.5, 0.007, 0.8521], ["O", "2b", 0.5, 0.1114, 0.1278], ["O", "2b", 0.5, 0.2501, 0.3427], ["O", "2b", 0.5, 0.3555, 0.6241]], "relaxed_in": "r²SCAN", "starting_structure": "a calculated one from the Materials Project"}, "values": {"electron_mass_mₑ": 6.0, "electron_masses_by_direction_mₑ": {"along a": 2.3, "along c": 18, "along b": "over 50"}, "electron_density_of_states_mass_mₑ": 7.3, "effective_density_of_conduction_states_at_300_K_per_cm3": 5e+20, "conduction_bottom_at": "zone-boundary point k = (0, 0.5, 0)", "distance_to_the_next_conduction_band_eV": 0.0, "hole_mass_mₑ": 11, "hole_masses_by_direction_mₑ": {"along b": 8.2, "along a": 12, "along c": 16}, "hole_density_of_states_mass_mₑ": 12, "effective_density_of_valence_states_at_300_K_per_cm3": 1e+21, "valence_top_at": "Γ", "distance_to_the_next_valence_band_eV": 0.0}, "ground_state": {"method": "r²SCAN", "program": "dft", "energy_above_hull_meV_per_atom": 10, "magnetic_order": "none"}, "notes_on_the_results": {"notes": ["Electrons, whose edge lies at the zone-boundary point k = (0, 0.5, 0): 2.26 mₑ along a, 18.2 along c and 280 along b, with a harmonic mean of 5.99. Their density-of-states mass, with all bands and valleys, is 7.32 mₑ. At the edge's own wavevector, the next band lies 0.09 eV higher. Among the states within 0.1 eV of the edge, that vertical distance falls to zero."], "on_the_method": {"known_error": "We have no test on bands as narrow as its electrons' and holes', whose masses depend strongly on the functional, and whose real carriers often hop as small polarons."}}, "run_times": {"this_property": ["r²SCAN single point with band energies, 5 runs (28 atoms, 32 k-points): from 12 s (bands at 52 k-points) to 41 s (bands at 320 k-points) on 16 vCPUs (AMD EPYC), summing to 2.5 min.", "BoltzTraP2, band interpolation and Boltzmann transport (28 atoms, 8 bands, 358 irreducible k-points): 5 s on 4 vCPUs (AMD EPYC).", "Together these used 40 vCPU-minutes."]}}